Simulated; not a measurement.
{"formula": "C22H14Cl2O", "space_group": "Pc", "property": "relaxed structure and formation energy", "method": {"name": "r²SCAN+rVV10", "program": "dft", "known_error": "On molecular and organic crystals with hydrogen in our tests, none with a Hubbard U, it put 14 formation energies 0.1 eV per atom below their measured enthalpies, and made volumes 5% too small, on average. Its competing phases and elements may have used any of our builds. Put on one zero, their energies agreed within 0.13 meV per atom in nine of ten, but about one magnetic run in fifty ended in another state."}, "notes": ["The hull is built from a list of measured and predicted phases of these elements, in the same method. Most of those were relaxed by a learned potential and then loosely by DFT, which in a few left the potential's cell as it was.", "The formation energy leaves out zero-point energy, which matters with so much hydrogen.", "The cohesive energy is relative to free atoms, and not to free molecules.", "An organic compound can lie far above the hull and still keep, since its bonds change only over high barriers.", "The groups are judged by their atoms' distances, and leave out bonds to metals.", "A label such as C1 counts that element's sites, in the structure's order.", "The formation energy is relative to graphite, H₂ molecules, O₂ molecules and Cl₂ molecules.", "Our list of phases has no other structure of this formula, so none was compared.", "In a crystal of molecules, the gap in r²SCAN+rVV10 was typically 35 to 45% narrower than by G₀W₀ in our tests."], "caution": "Some of these results are doubtful; see the notes after them.", "values": {"formation_energy_eV_per_atom": -0.006, "energy_above_hull_meV_per_atom": 233, "cohesive_energy_eV_per_atom": 5.33, "band_gap_eV": 2.01, "gap_is_direct": false, "least_direct_gap_eV": 2.39, "density_g_per_cm3": 1.48, "volume_Å3_per_atom": 10.5, "magnetic_order": "none", "covalent_groups_of_non_metals_per_formula_unit": {"C22H14Cl2O": 1}, "dimensions_of_bonding": 0, "is_polar": true, "nearest_neighbours_Å": {"C–H": 1.08, "C–C": 1.35, "C–O": 1.43, "C–Cl": 1.74}, "neighbours": {"C1, C2, C6, C8, C11, C12, C14, C15, C18, C19 and C22": "1 H at 1.08 to 1.09 Å and 2 C at 1.35 to 1.46 Å (C–C–C 117 to 129°)", "C3, C4, C7, C9, C10, C13 and C20": "3 C at 1.35 to 1.49 Å", "C5": "2 H at 1.08 and 1.09 Å (116° apart), 1 O at 1.43 Å and 1 C at 1.47 Å (O–C–C 59°)", "C16 and C17": "2 C at 1.39 Å (123° apart) and 1 Cl at 1.74 Å", "C21": "1 H at 1.09 Å, 1 O at 1.43 Å and 2 C at 1.47 and 1.49 Å", "H1, H2, H3, H4, H5, H6, H7, H8, H9, H10, H11, H12, H13 and H14": "1 C at 1.08 to 1.09 Å", "O": "2 C at 1.43 Å (62° apart)", "Cl1 and Cl2": "1 C at 1.74 Å"}, "lowest_mixture_of_other_formulas": [{"formula": "C", "share_of_atoms": 0.5}, {"formula": "CH4", "space_group": "I-43m", "share_of_atoms": 0.321, "formation_energy_eV_per_atom": -0.258, "structure_is_from": "the Materials Project"}, {"formula": "(H3O)Cl", "space_group": "R3m", "share_of_atoms": 0.128, "formation_energy_eV_per_atom": -0.969, "structure_is_from": "the Materials Project"}, {"formula": "HCl", "space_group": "Cmc2_1", "share_of_atoms": 0.051, "formation_energy_eV_per_atom": -0.632, "structure_is_from": "the Materials Project"}], "energy_above_that_mixture_meV_per_atom": 233}, "structure": {"cell": {"a": 4.356, "b": 19.764, "c": 9.557, "beta": 95.37}, "sites": [["C", "2a", 0, 0.0376, 0], ["C", "2a", 0.1002, 0.1564, 0.0362], ["C", "2a", 0.1057, 0.2396, 0.6085], ["C", "2a", 0.1317, 0.2915, 0.5081], ["C", "2a", 0.1719, 0.3471, 0.1606], ["C", "2a", 0.1347, 0.0409, 0.8737], ["C", "2a", 0.2277, 0.1608, 0.9073], ["C", "2a", 0.2478, 0.1017, 0.8275], ["C", "2a", 0.3049, 0.2565, 0.7367], ["C", "2a", 0.3476, 0.3422, 0.5689], ["C", "2a", 0.3457, 0.2257, 0.8636], ["C", "2a", 0.4564, 0.4024, 0.5162], ["C", "2a", 0.452, 0.321, 0.7061], ["C", "2a", 0.667, 0.4411, 0.6002], ["C", "2a", 0.6668, 0.3585, 0.7896], ["C", "2a", 0.7692, 0.4184, 0.7342], ["C", "2a", 0.7452, 0.1833, 0.4462], ["C", "2a", 0.7738, 0.2327, 0.3449], ["C", "2a", 0.9041, 0.186, 0.5787], ["C", "2a", 0.9634, 0.2884, 0.3764], ["C", "2a", 0.9694, 0.3452, 0.2749], ["C", "2a", 0.983, 0.0957, 0.0812], ["H", "2a", 0.0854, 0.2016, 0.0998], ["H", "2a", 0.2438, 0.3954, 0.1201], ["H", "2a", 0.1518, -0.0042, 0.8103], ["H", "2a", 0.3237, 0.3046, 0.1474], ["H", "2a", 0.3828, 0.4196, 0.4108], ["H", "2a", 0.3562, 0.1037, 0.7299], ["H", "2a", 0.4824, 0.2535, 0.9459], ["H", "2a", 0.6454, 0.2282, 0.2427], ["H", "2a", 0.7546, 0.4881, 0.5615], ["H", "2a", 0.7516, 0.3429, 0.8947], ["H", "2a", 0.8768, 0.0939, 0.1793], ["H", "2a", 0.8717, 0.1467, 0.6544], ["H", "2a", 0.8982, 0.394, 0.3142], ["H", "2a", 0.9082, 0.0099, 0.5345], ["O", "2a", 0.8496, 0.3322, 0.1328], ["Cl", "2a", 0.5046, 0.1145, 0.4054], ["Cl", "2a", 1.036, 0.4673, 0.8366]], "relaxed_in": "r²SCAN+rVV10", "before_relaxation": {"source": "a measured one from the Crystallography Open Database", "space_group": "Pc", "cell": {"a": 4.486, "b": 20.379, "c": 9.497, "beta": 94.65}, "sites": [["C", "2a", 0, 0.037, 0], ["C", "2a", 0.0493, 0.1529, 0.0406], ["C", "2a", 0.0543, 0.2412, 0.6281], ["C", "2a", 0.0706, 0.2927, 0.5306], ["C", "2a", 0.0848, 0.3479, 0.1801], ["C", "2a", 0.1518, 0.0435, 0.8819], ["C", "2a", 0.1944, 0.1596, 0.9192], ["C", "2a", 0.2433, 0.1047, 0.8392], ["C", "2a", 0.2496, 0.2569, 0.756], ["C", "2a", 0.2758, 0.3432, 0.5918], ["C", "2a", 0.2987, 0.2248, 0.8792], ["C", "2a", 0.3708, 0.4023, 0.5408], ["C", "2a", 0.3833, 0.3218, 0.7263], ["C", "2a", 0.5736, 0.4396, 0.6245], ["C", "2a", 0.5874, 0.3586, 0.8097], ["C", "2a", 0.6775, 0.4174, 0.7568], ["C", "2a", 0.7102, 0.186, 0.4669], ["C", "2a", 0.726, 0.2359, 0.3701], ["C", "2a", 0.8686, 0.1877, 0.5973], ["C", "2a", 0.901, 0.2899, 0.4003], ["C", "2a", 0.902, 0.3457, 0.2986], ["C", "2a", 0.9499, 0.0917, 0.081], ["H", "2a", 0.0178, 0.1895, 0.096], ["H", "2a", 0.1506, 0.3906, 0.1496], ["H", "2a", 0.1941, 0.0065, 0.8298], ["H", "2a", 0.2263, 0.3125, 0.1706], ["H", "2a", 0.2998, 0.4169, 0.4516], ["H", "2a", 0.3384, 0.1088, 0.7562], ["H", "2a", 0.4155, 0.247, 0.9492], ["H", "2a", 0.6163, 0.2329, 0.2829], ["H", "2a", 0.6397, 0.4796, 0.5915], ["H", "2a", 0.6611, 0.344, 0.8986], ["H", "2a", 0.8496, 0.0875, 0.1624], ["H", "2a", 0.8518, 0.1542, 0.6626], ["H", "2a", 0.8518, 0.3885, 0.3371], ["H", "2a", 0.9306, 0.0039, 0.5258], ["O", "2a", 0.7761, 0.333, 0.1581], ["Cl", "2a", 0.4836, 0.1185, 0.4256], ["Cl", "2a", 0.9375, 0.4645, 0.8594]]}}, "measured": ["Measured at 298 K: a = 4.486 Å, b = 20.379 Å, c = 9.497 Å and β = 94.65° (Acta Crystallographica E, 2007; COD 2216419). The relaxed volume is 5.3% smaller. In the measured cell, the relaxed fractional coordinates put the farthest atom 0.47 Å from its measured place."], "notes_on_the_results": {"notes": ["DFT reaches this structure both by itself and after a learned potential has taken the relaxation's first steps. No distortion of lower symmetry was looked for, except any that an order of spins or orbitals brings, so the crystal may be unstable against one.", "The crystal's relaxation moved far from the starting structure.", "Its volume ends 5% smaller than in the measured structure from which it began. The calculation leaves out thermal and zero-point expansion.", "The strongest bonds, judged by their lengths, form separate C₂₂H₁₄OCl₂ groups, and the shortest contact between those is H–H at 2.20 Å. Between atoms other than H it is C–O at 3.00 Å.", "No moments survive from a start with parallel spins.", "The band gap is indirect, from the zone-boundary point k = (0.5, 0, 0) to the zone-boundary point k = (0, 0.5, 0). The least direct gap lies at the zone-boundary point k = (0.5, 0.5, 0). Here k is in the reciprocal axes of the conventional cell."]}, "run_times": {"relaxation_and_ground_state": ["The learned potential PET-MAD, first guess at the structure, which DFT may not use (78 atoms): 53 s on 4 vCPUs (AMD EPYC).", "r²SCAN+rVV10 single point, 2 runs (78 atoms, spin-polarised): 13 s (10 k-points) and 13 s (12 k-points) on 16 vCPUs (AMD EPYC).", "r²SCAN+rVV10 relaxation, 3 runs (78 atoms): from 25 s (48 k-points, 2 steps) to 62 s (10 k-points, 13 steps) on 16 vCPUs, summing to 2.4 min.", "r²SCAN+rVV10 single point with band energies, 2 runs (78 atoms, 12 k-points): 40 s (bands at 38 k-points) and 51 s (bands at 44 k-points) on 16 vCPUs (Intel Xeon).", "Together these used 73 vCPU-minutes."]}}